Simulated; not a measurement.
{"formula": "Ni2Co3O8", "space_group": "P-1", "property": "Bader charges", "method": {"name": "r²SCAN+U (U = 2.4 eV on Ni and 2.3 eV on Co), with Bader's analysis of the density", "program": "our DFT code", "known_error": "In our tests on over 100 crystals, our DFT code's and VASP's mean charges of an element differed by 0.01 e in the median, and by about 0.3 e at most, in perchlorates, where our DFT code's match a calculation with all the electrons."}, "notes": ["Sites are numbered by element in the order of the structure's list, and are given only where an element's atoms differ by 0.05 e or more.", "A Bader charge is not an oxidation state: in a salt it's usually smaller, and in an alloy it also counts how the atoms share the space.", "Our own script averages the atoms' charges, and gives any maximum of the density on a bond between two like atoms of a non-metal or metalloid to those atoms.", "Electrons between the atoms, as in an electride, count as an atom's unless the density has a maximum there.", "The remaining notes are on the crystal's structure and ground state.", "The crystal's structure is within 0.1 Å of space group C2/m.", "r²SCAN+U can choose the wrong magnetic order, or give one to a crystal that really has none.", "With a U, an order of the d orbitals can distort a crystal far more than it really does."], "caution": "The crystal's structure or ground state is in some doubt; see the notes after the results.", "values": {"mean_charges_e": {"Ni": 1.42, "Co": 1.6, "O": -0.96}, "charges_of_unlike_sites_e": {"Co1": 1.48, "Co2": 1.66, "O1": -1.01, "O2": -1.0, "O3": -0.94, "O4": -0.88}, "mean_basin_volumes_Å3": {"Ni": 8.8, "Co": 6.7, "O": 10.6}}, "structure": {"cell": {"a": 4.807, "b": 5.372, "c": 5.382, "alpha": 62.53, "beta": 83.25, "gamma": 83.83}, "sites": [["Ni", "2i", 0.056, 0.2866, 0.2836], ["Co", "1a", 0, 0, 0], ["Co", "2i", 0.4982, 0.7467, 0.2505], ["O", "2i", 0.1521, 0.3514, 0.8912], ["O", "2i", 0.1519, 0.8923, 0.3499], ["O", "2i", 0.3586, 0.8986, 0.8932], ["O", "2i", 0.3665, 0.4053, 0.3929]], "relaxed_in": "r²SCAN+U (U = 2.4 eV on Ni and 2.3 eV on Co)", "starting_structure": "a calculated one from the Alexandria database"}, "ground_state": {"method": "r²SCAN+U", "program": "our DFT code", "energy_above_hull_meV_per_atom": 99, "magnetic_order": "antiferromagnetic", "kind_of_order_is_decided_in_this_method": false}, "notes_on_the_results": {"notes": ["The remaining notes are on the crystal's structure and ground state.", "The crystal's relaxation began in space group C2/m with 13 atoms in the primitive cell, and didn't keep that symmetry.", "The magnetic order is undecided, since the lowest states are too close to rank with confidence.", "The crystal comes out as a metal with its U, which suits insulators: a U favours moments, and an order of charges or orbitals that would open a gap can be missed."]}, "run_times": {"this_property": ["Our DFT code, r²SCAN+U single point with Bader charges (26 atoms, 168 k-points, spin-polarised): 2.6 min on 16 vCPUs (AMD EPYC)."]}}